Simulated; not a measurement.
{"formula": "YPd6Sb", "space_group": "P4/mmm", "property": "band gap", "method": {"name": "HSE06, without phonons or spin–orbit coupling, but for the values that name the coupling", "program": "dft", "known_error": "In our tests HSE06 closed several narrow gaps, of up to 0.3 eV, and an optical one of 0.75 eV. A zero can also be false where the real crystal has a lower symmetry."}, "structure": {"cell": {"a": 5.703, "c": 4.099}, "sites": [["Y", "1a", 0, 0, 0], ["Pd", "2f", 0, 0.5, 0], ["Pd", "4k", 0.2526, 0.2526, 0.5], ["Sb", "1c", 0.5, 0.5, 0]], "relaxed_in": "r²SCAN", "starting_structure": "a calculated one from the Alexandria database"}, "values": {"band_gap_eV": 0.0, "band_gap_with_spin_orbit_eV": 0.0}, "ground_state": {"method": "r²SCAN", "program": "dft", "energy_above_hull_meV_per_atom": 46, "band_gap_eV": 0.0, "band_gap_with_spin_orbit_eV": 0.0, "magnetic_order": "none"}, "notes_on_the_results": {"notes": ["When HSE06 is made self-consistent with spin–orbit coupling, there is still no gap."]}, "run_times": {"this_property": ["HSE06 single point with band energies (8 atoms, 175 k-points, bands at 10 k-points): 27 s on 16 vCPUs (AMD EPYC).", "r²SCAN+SOC single point with band energies (8 atoms, 200 k-points, with a search for the band edges over many further k-points): 21 s on 16 vCPUs (AMD EPYC).", "HSE06+SOC single point with band energies (8 atoms, 175 k-points, bands at 4 k-points): 97 s on 32 vCPUs (AMD EPYC).", "Together these used 65 vCPU-minutes."]}}